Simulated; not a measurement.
{"material": "amorphous SiO₂/largely crystalline HfO₂ with an oxide layer of 50% Ga and 50% In", "family": "dipole layers between amorphous silica and largely crystalline hafnia", "design": {"dopant": "Ga", "codopant": "In", "share": 50}, "added_cations_1e14_per_cm2": {"Ga": 3.63, "In": 3.63}, "method": "Learned potentials made this structure. NEP89 quenched the two films, and PET-MAD relaxed them, and then, with every mass set to 25 u, melted the middle of the stack at 5000 K, held it at 3200 K for 4.5 ps, cooled it to 1400 K in 9 ps and then to 100 K, and relaxed it. r²SCAN at 500 eV (PAW, Γ point, dipole correction) then relaxed it for up to 12 steps, towards 0.12 eV/Å. Atoms tagged 0 stayed where the potentials put them, and those tagged 2 moved as one body. The undoped stacks' and crystalline oxides' values were calculated beforehand in the DFT code, with the same PAW files. A threshold shift is the vacuum step of a blank, which is the same stack with a layer of HfO₂, less this stack's.", "check_against_measurements": "This method missed its check: for six elements, differences between mean shifts were 0.32 V off, where 0.25 was allowed and predicting no change gives 0.44. That supports a large change's direction, and not its size. The other quantities are unchecked. No measured shift was compared for Ga. No measured shift was compared for In.", "limits": "There is no silicon channel, gate metal or fixed charge, and the layer was put at the interface by hand. The potentials have no explicit long-range electrostatics. PET-MAD's energies favour large dipoles more than r²SCAN's do, so it probably exaggerates differences between layers. The slab's free faces can set its gap. The melt's height is fixed by an assumed volume for each oxide, which the added thickness mostly repeats.", "note": "This is one small glass. Its step scatters from glass to glass by 0.6 to 1.2 V, depending on the layer, so only the mean of many is a prediction. A state's shares are as the DFT code divides it among the atoms, and another division would give other shares.", "zero_of_the_shifts": "The blank only adds HfO₂ to HfO₂, which should shift nothing, yet its vacuum step lies 0.26 ± 0.05 V from that of the stack with no layer, for an unknown cause. So the zero of these shifts is unsure by about that much, and those from the blank were mostly more negative than the measured ones. This layer's mean shift is negative from the blank and positive from the stack with no layer, so the calculation doesn't show which way it moves a threshold.", "threshold_shift_of_all_cells_V": {"mean": -0.091, "standard_error": 0.069, "cells": 128, "mean_from_the_stack_with_no_layer": 0.173}, "r2SCAN": {"vacuum_step_hafnia_less_silica_eV": -1.804, "slab_gap_eV": 2.846, "highest_filled_state_shares": {"O": 0.95, "Si": 0.03, "Hf": 0.0, "In": 0.01, "Ga": 0.01}, "lowest_empty_state_shares": {"O": 0.49, "Si": 0.01, "Hf": 0.05, "In": 0.41, "Ga": 0.05}, "threshold_shift_V": -0.025, "largest_force_left_eV_per_angstrom": 0.2, "dopants": {"Ga": {"effective_coordination_number": 3.87, "oxygen_bond_angstrom": 1.853, "share_of_its_oxygens_on_Si": 0.21, "share_of_its_oxygens_on_Hf": 0.57}, "In": {"effective_coordination_number": 4.43, "oxygen_bond_angstrom": 2.123, "share_of_its_oxygens_on_Si": 0.27, "share_of_its_oxygens_on_Hf": 0.6}}, "Si_O_Si_bridges": 45, "oxygens_on_one_Si": 6, "O_O_bonds": 0}, "structure_from_the_learned_potentials": {"cell_angstrom": [10.5, 10.5, 29.0], "elements": "O O Si O O Si O O O O Si Si O Si O O Si Si Si O Si O O O Si Si O O O O Si Si O O O O Si O O O O O Si O Si Si O Si O O O O Si O O O O O O O O Si O Si Si Si O O Si O O O O O Hf O O O O O O Hf Hf Hf Hf O Hf Hf O O O O O O O Hf O Hf O O O O O O Hf O Hf Hf O O Hf O Hf O O O O O Hf Hf Hf O O Hf O O O Hf O O O Hf Hf O O Hf O O O O Hf Hf O O O O O In O Ga In O O O O O In Ga Ga O O In Ga O", "tags": "10011100110111100111001010010100011010000001010000110001011001111111010121122121211112211111222221211221122211222122111111112222111221221211222211111111111111111111", "positions_angstrom": [[9.332, 6.904, 11.316], [4.109, 6.675, 7.481], [1.584, 4.051, 8.004], [8.921, 9.502, 12.158], [6.887, 5.941, 11.188], [1.663, 4.267, 11.153], [2.352, 7.379, 5.727], [8.678, 5.124, 7.621], [3.848, 1.932, 10.27], [8.799, 3.552, 9.719], [1.629, 8.667, 6.448], [8.223, 5.963, 12.078], [0.521, 8.184, 12.982], [1.658, 8.933, 9.625], [6.29, 8.506, 11.951], [1.655, 8.47, 8.074], [7.398, 9.168, 8.537], [4.09, 8.405, 13.87], [8.141, 0.181, 11.304], [5.306, 10.195, 15.714], [3.836, 0.393, 6.306], [2.869, 3.189, 7.536], [3.383, 7.338, 12.892], [0.127, 3.354, 7.84], [2.988, 6.784, 11.434], [7.943, 5.652, 6.257], [7.91, 9.407, 5.437], [0.231, 8.881, 10.373], [6.96, 10.434, 7.617], [2.672, 7.98, 10.422], [5.672, 6.67, 7.9], [6.789, 10.482, 5.996], [5.194, 10.15, 5.756], [2.231, 10.444, 9.692], [4.422, 9.836, 13.05], [5.534, 3.272, 6.662], [10.035, 8.322, 11.739], [0.074, 8.82, 5.96], [6.182, 8.06, 8.596], [6.534, 6.389, 6.569], [7.602, 4.289, 5.384], [2.514, 9.981, 6.054], [3.943, 3.288, 6.306], [4.772, 10.051, 10.317], [9.007, 8.393, 6.163], [5.498, 9.877, 11.754], [3.984, 0.674, 7.911], [2.973, 6.073, 6.475], [8.116, 2.613, 7.287], [3.692, 1.853, 5.552], [0.35, 3.394, 11.482], [1.842, 4.291, 9.565], [9.042, 3.619, 8.135], [3.614, 4.779, 5.652], [7.008, 1.477, 5.352], [4.25, 6.022, 10.797], [8.846, 6.849, 5.61], [1.682, 5.828, 11.609], [8.628, 4.36, 12.218], [8.65, 8.45, 7.761], [5.913, 5.393, 8.868], [3.73, 0.532, 9.512], [8.914, 1.614, 11.405], [9.26, 3.209, 11.235], [4.255, 2.801, 11.585], [5.634, 5.261, 10.478], [8.008, 6.736, 13.476], [5.459, 3.752, 11.026], [7.038, 2.917, 6.121], [7.9, 9.929, 9.874], [1.665, 5.462, 7.226], [6.672, 0.507, 11.935], [0.406, 5.986, 23.642], [9.236, 2.649, 19.95], [2.617, 4.229, 19.536], [8.047, 7.727, 21.633], [5.326, 0.732, 21.828], [1.505, 4.156, 17.677], [8.091, 2.475, 23.588], [3.846, 9.52, 20.08], [0.401, 2.486, 23.647], [5.294, 9.428, 17.628], [2.679, 7.87, 19.609], [0.062, 6.003, 17.933], [7.853, 4.176, 19.485], [0.399, 9.489, 23.648], [6.799, 4.226, 23.215], [8.012, 7.664, 19.523], [9.101, 9.449, 20.007], [4.16, 4.183, 18.224], [6.204, 7.476, 17.068], [4.086, 0.554, 18.083], [8.047, 4.224, 21.63], [8.091, 9.472, 23.594], [5.326, 4.232, 21.825], [1.549, 7.737, 23.219], [0.076, 0.734, 21.831], [2.623, 0.726, 19.466], [2.797, 7.743, 21.632], [3.944, 2.408, 19.917], [10.086, 2.569, 16.201], [8.047, 0.724, 21.635], [5.326, 7.735, 21.827], [9.287, 4.349, 17.874], [8.109, 3.524, 16.109], [0.074, 7.736, 21.832], [4.211, 2.482, 22.114], [6.797, 7.727, 23.218], [9.258, 0.859, 18.15], [3.942, 6.041, 19.964], [1.547, 0.736, 23.222], [8.096, 5.971, 23.588], [9.462, 2.481, 22.117], [6.855, 3.658, 17.692], [5.65, 2.48, 23.642], [2.842, 9.488, 23.593], [1.443, 9.394, 19.198], [1.44, 2.572, 19.798], [0.017, 2.571, 18.31], [5.018, 6.118, 18.137], [5.286, 2.307, 18.2], [9.385, 7.714, 18.024], [6.693, 2.327, 19.754], [7.782, 0.582, 19.471], [2.798, 4.235, 21.629], [2.847, 5.987, 23.583], [2.844, 2.49, 23.591], [9.464, 5.981, 22.116], [6.663, 9.225, 19.196], [4.452, 5.598, 16.153], [9.192, 5.915, 19.956], [9.46, 9.484, 22.12], [6.796, 0.727, 23.22], [1.395, 1.138, 17.752], [5.654, 5.98, 23.639], [4.214, 5.983, 22.111], [1.476, 6.162, 19.334], [0.076, 4.231, 21.831], [3.905, 7.858, 18.026], [5.513, 7.721, 14.35], [1.552, 4.234, 23.217], [4.21, 9.484, 22.118], [5.649, 9.48, 23.646], [2.797, 0.741, 21.636], [0.351, 9.99, 15.888], [7.904, 9.396, 14.905], [4.713, 2.52, 16.218], [1.042, 8.249, 14.91], [2.3, 2.128, 15.093], [0.896, 1.265, 15.887], [3.158, 3.874, 16.209], [7.398, 2.007, 15.168], [6.652, 0.674, 17.643], [3.033, 8.823, 15.001], [4.664, 2.029, 12.908], [6.701, 5.971, 19.302], [4.178, 1.166, 14.663], [6.055, 6.38, 15.48], [7.264, 8.396, 13.53], [2.913, 3.641, 11.946], [7.352, 5.138, 15.408], [10.345, 9.608, 17.909], [7.096, 0.318, 15.618], [0.784, 6.782, 16.324]]}, "structure_after_r2SCAN": {"cell_angstrom": [10.5, 10.5, 29.0], "elements": "O O Si O O Si O O O O Si Si O Si O O Si Si Si O Si O O O Si Si O O O O Si Si O O O O Si O O O O O Si O Si Si O Si O O O O Si O O O O O O O O Si O Si Si Si O O Si O O O O O Hf O O O O O O Hf Hf Hf Hf O Hf Hf O O O O O O O Hf O Hf O O O O O O Hf O Hf Hf O O Hf O Hf O O O O O Hf Hf Hf O O Hf O O O Hf O O O Hf Hf O O Hf O O O O Hf Hf O O O O O In O Ga In O O O O O In Ga Ga O O In Ga O", "tags": "10011100110111100111001010010100011010000001010000110001011001111111010121122121211112211111222221211221122211222122111111112222111221221211222211111111111111111111", "positions_angstrom": [[9.183, 6.869, 11.194], [4.109, 6.675, 7.481], [1.584, 4.051, 8.004], [8.9, 9.452, 12.164], [6.752, 5.873, 11.302], [1.607, 4.192, 11.14], [2.352, 7.379, 5.727], [8.678, 5.124, 7.621], [3.704, 1.972, 10.118], [8.778, 3.514, 9.713], [1.629, 8.667, 6.448], [8.169, 5.907, 12.056], [0.519, 8.037, 12.777], [1.598, 8.91, 9.617], [6.224, 8.46, 12.002], [1.655, 8.47, 8.074], [7.398, 9.168, 8.537], [3.954, 8.289, 13.826], [8.086, 0.122, 11.34], [4.854, 9.904, 15.348], [3.836, 0.393, 6.306], [2.869, 3.189, 7.536], [3.234, 7.182, 12.902], [0.127, 3.354, 7.84], [2.875, 6.707, 11.409], [7.943, 5.652, 6.257], [7.91, 9.407, 5.437], [0.126, 8.847, 10.272], [6.96, 10.434, 7.617], [2.57, 7.945, 10.452], [5.672, 6.67, 7.9], [6.789, 10.482, 5.996], [5.194, 10.15, 5.756], [2.187, 10.412, 9.713], [4.184, 9.672, 12.905], [5.534, 3.272, 6.662], [9.938, 8.258, 11.628], [0.074, 8.82, 5.96], [6.182, 8.06, 8.596], [6.534, 6.389, 6.569], [7.602, 4.289, 5.384], [2.514, 9.981, 6.054], [3.943, 3.288, 6.306], [4.747, 10.079, 10.302], [9.007, 8.393, 6.163], [5.422, 9.828, 11.749], [3.984, 0.674, 7.911], [2.973, 6.073, 6.475], [8.116, 2.613, 7.287], [3.692, 1.853, 5.552], [0.317, 3.288, 11.465], [1.83, 4.264, 9.566], [9.042, 3.619, 8.135], [3.614, 4.779, 5.652], [7.008, 1.477, 5.352], [4.152, 5.977, 10.753], [8.846, 6.849, 5.61], [1.574, 5.745, 11.594], [8.614, 4.318, 12.193], [8.65, 8.45, 7.761], [5.913, 5.393, 8.868], [3.674, 0.512, 9.484], [8.841, 1.572, 11.437], [9.223, 3.147, 11.22], [4.162, 2.748, 11.453], [5.556, 5.232, 10.461], [8.094, 6.668, 13.484], [5.38, 3.706, 10.963], [7.038, 2.917, 6.121], [7.862, 9.907, 9.894], [1.665, 5.462, 7.226], [6.626, 0.415, 11.989], [-0.55, 5.614, 23.199], [8.321, 2.136, 19.454], [1.736, 3.856, 19.101], [7.09, 7.355, 21.19], [4.369, 0.36, 21.386], [0.707, 3.937, 17.225], [7.134, 2.103, 23.145], [2.857, 9.16, 19.652], [-0.556, 2.114, 23.204], [4.456, 9.061, 17.179], [1.724, 7.549, 19.126], [-0.785, 5.672, 17.641], [7.012, 3.813, 19.054], [-0.558, 9.116, 23.206], [5.842, 3.854, 22.772], [7.018, 7.328, 19.024], [8.148, 9.06, 19.587], [3.343, 3.822, 17.83], [5.556, 7.038, 16.919], [3.349, 0.177, 17.684], [7.09, 3.852, 21.187], [7.134, 9.1, 23.151], [4.369, 3.859, 21.382], [0.592, 7.365, 22.777], [-0.881, 0.362, 21.388], [1.752, 0.355, 18.979], [1.84, 7.371, 21.19], [3.027, 2.041, 19.477], [9.391, 2.229, 15.703], [7.09, 0.351, 21.192], [4.369, 7.363, 21.384], [8.529, 3.953, 17.465], [7.404, 3.218, 15.688], [-0.883, 7.364, 21.39], [3.254, 2.11, 21.671], [5.84, 7.355, 22.775], [8.598, 0.376, 17.634], [2.996, 5.671, 19.536], [0.59, 0.364, 22.78], [7.139, 5.599, 23.145], [8.505, 2.109, 21.674], [6.098, 3.328, 17.256], [4.693, 2.108, 23.199], [1.885, 9.116, 23.15], [0.546, 9.067, 18.512], [0.514, 2.235, 19.374], [-0.788, 2.157, 17.822], [4.169, 5.743, 17.83], [4.493, 1.963, 17.862], [8.412, 7.296, 17.573], [5.813, 2.041, 19.399], [7.095, 0.284, 19.051], [1.841, 3.862, 21.186], [1.89, 5.614, 23.14], [1.888, 2.118, 23.148], [8.507, 5.608, 21.673], [5.737, 8.928, 18.773], [3.765, 5.307, 15.783], [8.309, 5.558, 19.482], [8.503, 9.111, 21.677], [5.839, 0.354, 22.777], [0.812, 1.022, 17.228], [4.697, 5.608, 23.196], [3.257, 5.611, 21.668], [0.535, 5.788, 19.074], [-0.881, 3.859, 21.388], [3.111, 7.499, 17.66], [5.352, 7.525, 14.248], [0.595, 3.862, 22.775], [3.253, 9.112, 21.675], [4.692, 9.108, 23.203], [1.84, 0.368, 21.193], [-0.01, 9.736, 15.333], [7.633, 9.157, 15.098], [4.04, 2.253, 15.879], [0.918, 7.957, 14.718], [1.738, 1.891, 14.579], [0.322, 1.04, 15.38], [2.442, 3.567, 15.794], [6.694, 1.686, 14.8], [5.949, 0.431, 17.323], [2.887, 8.539, 15.028], [4.533, 1.784, 12.649], [5.784, 5.526, 19.04], [3.751, 0.978, 14.312], [5.436, 6.008, 15.271], [7.119, 8.187, 13.608], [2.868, 3.598, 11.947], [6.679, 4.795, 14.874], [9.457, 9.037, 17.027], [6.604, 0.074, 15.539], [0.181, 6.894, 16.34]]}, "run_times": ["melt and quench of 2 cells with the learned potential PET-MAD, 64 runs (164 atoms): 2,065 to 4,685 s each on 4 vCPUs (AMD EPYC, Intel Xeon).", "r²SCAN relaxation, 128 runs (164 atoms): 97 to 764 s each on 16 vCPUs (AMD EPYC, Intel Xeon).", "HSE06 single point, 4 runs (164 atoms): 404 to 773 s each on 16 vCPUs (AMD EPYC, Intel Xeon)."]}